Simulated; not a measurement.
{"step": "Ti(N(CH3)2)(Cp)* → Ti(N(CH3)2)* + (Cp)*", "abbreviations": {"Cp": "cyclopentadienyl, C5H5"}, "face": "C54-TiSi₂(131)", "about": "Part of a network of reactions for the thermal atomic layer deposition of TiSi2 on itself. The slab was cut from the crystal at rev-vdW-DF2's lattice (a = 4.805, b = 8.267, c = 8.541 Å), and is 7.5 Å thick, with its lowest 50% of atoms held and Si and Ti outermost. In rev-vdW-DF2 its surface energy is 10% above that of the lowest face that was tried, (111), at chemical potentials midway between those of the film's equilibria with its two neighbouring solids. In rev-vdW-DF2's tests of this slab with Cl, CO and an adatom, a finer k-mesh than the energies' moved an energy of adsorption by up to 0.01 eV (0.8%), a wider cell (where the site was the same) by 0.008 eV (0.5%), and more held layers by 0.01 eV (0.7%), where the percentages are of those energies' mean size. By rev-vdW-DF2's static energies this ending would take up more Si even at the film's Si-poor limit, so a lone fragment here binds to a face that would probably be partly covered. The film is taken to be this form of the crystal, though it may grow in another, or be amorphous.", "method": "Plane-wave PAW DFT in our DFT code. rev-vdW-DF2 made the structures and vibrations, from starts that learned potentials proposed, and r²SCAN+rVV10, optB88-vdW and RPBE are single points on those structures. optB88-vdW is close kin to rev-vdW-DF2, so their agreement shows little, and RPBE has no dispersion, so it binds large fragments too weakly. A star marks what is adsorbed. Each fragment is alone in its cell on a clean face, where a film that grows is crowded and rough. Energies are electronic, with no zero-point energy unless they say so. The slab is Ti24Si48, with its lowest 36 atoms held, in a cell of 1.11 nm² by 25 Å, with a dipole correction. Its k-mesh is 2×2 shifted for structures and 3×3 shifted for energies, which are extrapolated from a Gaussian smearing of 0.2 eV. Each energy had a search for lower electronic states. rev-vdW-DF2's also tested for a magnet, and the other methods have spin only where it found one. Wavenumbers are with the slab held still, so by the reduced mass the stretch of a bond to one of its atoms is too low, by up to about half where that atom is much the lighter. Reactants and products are each at their lowest found, and apart, from runs that aren't among those timed here. Atoms count as bonded within 1.22 times the sum of their covalent radii plus 0.1 Å, and hollows of different stacking aren't told apart.", "search": "The learned potential PET-MAD began 32 scans, and refined the lowest, which it also tried at 24 other places. Another learned potential climbed from 32 copies of the lowest tops. DFT tried 2 of the lowest paths, and a lower one may exist. Moves between sites and conformers are taken to be faster than the step. One calculator jumped between all these structures, which is the likely cause of any warning on its trajectory's energy.", "known_errors": ["Against 15 barriers of small molecules on Ru, Rh, Ir and NiAl, derived from measurements (three are those of functionals that match molecular beams, one of them RPBE), the mean absolute error was 0.41 eV (46% of the mean size) in rev-vdW-DF2, 0.50 (55%) in r²SCAN+rVV10, 0.35 (39%) in optB88-vdW and 0.16 (18%) in RPBE. On average rev-vdW-DF2 put the 7 from the gas 0.56 eV (77%) too low, the 5 splittings on the surface 0.29 eV (31%) too low and the 3 recombinations 0.28 eV (22%) too high. In rev-vdW-DF2, 29 differences between them of over 0.2 eV (0.87 on average) were 58% off, and 86% had the right sign. So rev-vdW-DF2 missed our pass mark (0.2 eV and 25%, with differences under 50% off and 85% right in sign). RPBE met it. Trends between faces are barely tested. No measured case had a halogen, a precursor or a large ligand, or was on Mo or a silicide.", "In all 26 whole reactions that were checked against tabulated enthalpies (of metal halides, carbonyls and RuO₄), all four methods put the way from the gaseous precursor to the film too far uphill, by a mean 1.6 to 1.9 eV a molecule (47% to 57% of the mean size). Their spread doesn't show this error, and how it's shared among the steps is unknown.", "A random 162 steps were searched again on PET-MAD alone, about three times as hard and from another seed. In rev-vdW-DF2 its top was over 0.1 eV lower (about 14% of a typical barrier) in 24, and that much higher in 11. Only 10 of the lower ones were converged saddles that lead to the products, and those were at most 0.5 eV lower.", "As a test of the program alone, VASP made r²SCAN+rVV10 single points on the same structures for 1099 steps of smaller fragments without spin. Its barriers differed from our DFT code's by a mean 0.004 eV (0.6% of their mean size), and by at most 0.03."], "outcome": "The top is a saddle that was converged on DFT's forces, with a negative curvature along its mode. DFT relaxations from its two sides gave the structures before and after it. Those could stop at 0.05 eV/Å, so either may be a shelf and no true minimum. The saddle's mode hardly changes the reacting Ti–C distance, so it's mainly another motion, such as a turn, a slide or an approach to the slab.", "top_above_the_reactants_eV": {"rev-vdW-DF2": 2.15, "r²SCAN+rVV10": 2.27, "optB88-vdW": 2.13, "RPBE": 1.97, "range": "0.30 eV, 14% of their mean size (0.14 eV without RPBE)"}, "reaction_energy_eV": {"rev-vdW-DF2": 0.88, "r²SCAN+rVV10": 1.03, "optB88-vdW": 0.93, "RPBE": 0.93, "range": "0.15 eV, 16% of their mean size (0.15 eV without RPBE)", "signs": "agree"}, "rates": {"about": "By transition-state theory, at kT/h over the highest in free energy of the top and the two sides, with no tunnelling, diffusion or count of equivalent paths. Where two fragments meet, a constant is per site, and is to be multiplied by both coverages. The adsorbate's atoms vibrate harmonically on a rigid slab, with imaginary modes and those under 50 cm⁻¹ raised to that, which understates the entropy of what is loosely bound.", "°C": [200, 300, 400], "forward": {"rev-vdW-DF2_zero_point_change_to_the_top_eV": -0.07, "rev-vdW-DF2_prefactor_over_the_top_at_300_°C_per_s": "4.6e+13", "log10_rate_constant_per_s": {"rev-vdW-DF2": [-8.6, -4.6, -1.8], "r²SCAN+rVV10": [-9.9, -5.7, -2.8], "optB88-vdW": [-8.4, -4.5, -1.7], "RPBE": [-6.7, -3.0, -0.5], "range": [3.2, 2.7, 2.3], "range_without_RPBE": [1.5, 1.2, 1.1]}}, "backward": {"rev-vdW-DF2_zero_point_change_to_the_top_eV": -0.05, "rev-vdW-DF2_prefactor_over_the_top_at_300_°C_per_s": "1.8e+13", "log10_rate_constant_per_s": {"rev-vdW-DF2": [0.2, 2.5, 4.2], "r²SCAN+rVV10": [0.5, 2.8, 4.4], "optB88-vdW": [1.0, 3.1, 4.7], "RPBE": [2.7, 4.6, 5.9], "range": [2.5, 2.1, 1.7], "range_without_RPBE": [0.8, 0.6, 0.5]}}}, "in_rev-vdW-DF2": {"apart": {"Ti(N(CH3)2)(Cp)*": "Ti to 3 Si and 2 Ti; N to 1 Ti; C to 1 Ti", "Ti(N(CH3)2)*": "Ti to 4 Si and 2 Ti; C to 1 Ti; H to 1 Ti; N to 1 Ti", "(Cp)*": "C to 1 Ti (×5)"}, "along_the_path": {"before": {"eV_against_the_top_on_the_structures_mesh": -0.94, "parting_Ti1–C15_Å": 2.4, "bonded": "Ti to 2 Si and 2 Ti; N to 1 Ti; C to 1 Ti"}, "top": {"eV_against_the_top_on_the_structures_mesh": 0.0, "parting_Ti1–C15_Å": 2.32, "bonded": "Ti to 4 Si and 2 Ti; C to 1 Ti"}, "after": {"eV_against_the_top_on_the_structures_mesh": -0.65, "parting_Ti1–C15_Å": 3.52, "bonded": "Ti to 3 Si and 1 Ti; C to 1 Ti (×5)"}}, "at_the_top": {"bonds_to_the_slab_Å": {"Ti1–Si(s)": [2.5, 2.56, 2.98, 3.16], "Ti1–Ti(s)": [2.81, 3.37], "C11–Ti(s)": [2.4]}, "own_bonds_Å": {"Ti1–C2": 2.62, "Ti1–N6": 1.92, "C2–N6": 1.46, "N6–C7": 1.44, "C11–C13": 1.42, "Ti1–C15": 2.32, "C13–C15": 1.44, "C15–C17": 1.43, "C11–C19": 1.42, "C17–C19": 1.41}, "bader_charge_e": 0.29, "bader_charges_e": {"Ti1": 1.37, "C2": 0.3, "N6": -1.11, "C7": 0.35, "C11": -0.21, "C13": -0.13, "C15": -0.26, "C17": -0.1, "C19": -0.1}, "work_function_eV": {"clean": 4.38, "with_it": 3.71}, "d_band_centre_of_the_bonded_atoms_when_clean_eV": 1.09, "largest_move_of_a_slab_atom_Å": 0.26, "wavenumbers_cm-1": "32i 48 66 70 86 101 114 124 155 166 211 217 235 289 314 319 347 533 588 596 669 714 723 797 819 832 847 893 983 990 1037 1040 1044 1047 1096 1103 1151 1229 1232 1322 1349 1377 1385 1403 1406 1412 1419 1428 1457 2812 2840 2857 2886 2907 2998 3042 3122 3129 3142 3147", "structure_Å": "Ti1 0.00 0.00 1.52; C2 -0.89 1.68 3.32; H3 -0.83 1.48 4.41; H4 -1.44 2.62 3.15; H5 0.15 1.88 2.96; N6 -1.48 0.56 2.60; C7 -2.81 0.25 3.06; H8 -2.81 0.08 4.15; H9 -3.18 -0.66 2.56; H10 -3.52 1.07 2.85; C11 1.96 -3.27 2.46; H12 2.62 -4.11 2.28; C13 2.35 -1.92 2.58; H14 3.37 -1.54 2.47; C15 1.23 -1.18 3.09; H16 1.33 -0.23 3.63; C17 0.14 -2.09 3.22; H18 -0.85 -1.87 3.61; C19 0.58 -3.36 2.79; H20 -0.02 -4.27 2.79; Ti(s) -1.66 0.76 -0.61; Si(s) 0.91 -0.41 -0.77; Si(s) 2.38 1.50 0.08; Si(s) -1.20 -1.73 0.05; Ti(s) 1.43 -2.74 0.18; Si(s) -0.03 2.56 -0.01"}}, "run_times": ["a search for a fragment's poses with the learned potential PET-MAD (92 atoms): 796 s on 16 vCPUs (AMD EPYC).", "a search for a step's saddles with the learned potential PET-MAD (92 atoms): 2,553 s on 16 vCPUs (AMD EPYC).", "rev-vdW-DF2 search for a saddle and its ends in our DFT code, with the learned potential PET-MAD choosing the steps, 2 runs (92 atoms): 1,043 to 3,591 s each on 16 vCPUs (Intel Xeon).", "rev-vdW-DF2 relaxation of a slab in our DFT code (72 atoms): 31 s on 16 vCPUs (AMD EPYC).", "rev-vdW-DF2 single point on a slab in our DFT code, with a search for lower electronic states, 3 runs (72 to 92 atoms): 14 to 619 s each on 16 vCPUs (AMD EPYC, Intel Xeon).", "r²SCAN+rVV10 single point on a slab in our DFT code, with a search for lower electronic states, 2 runs (72 to 92 atoms): 104 to 234 s each on 16 vCPUs (AMD EPYC).", "optB88-vdW single point on a slab in our DFT code, with a search for lower electronic states, 2 runs (72 to 92 atoms): 31 to 71 s each on 16 vCPUs (AMD EPYC, Intel Xeon).", "RPBE single point on a slab in our DFT code, with a search for lower electronic states, 2 runs (72 to 92 atoms): 40 to 58 s each on 16 vCPUs (Intel Xeon).", "searches for saddles and their ends with a learned potential, and not DFT (92 atoms): 49 s on one shared H100.", "rev-vdW-DF2 force constants of an adsorbate by finite differences in our DFT code, 4 runs (92 atoms): 454 to 521 s each on 16 vCPUs (AMD EPYC, Intel Xeon)."]}